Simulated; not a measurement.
{"formula": "Ca3YNi8", "space_group": "R3m", "property": "magnetic ground state among collinear orders", "method": {"name": "r²SCAN", "program": "dft", "known_error": "On metals of V to Ni other than oxides and halides in our tests, it told rightly whether a magnet has a net moment or is an antiferromagnet in 82 of 96, made strong magnets' net moments 14% too large on average, and gave moments to 13 of 22 that have no magnetic order. Its competing phases and elements may have used any of our builds. Put on one zero, their energies agreed within 0.13 meV per atom in nine of ten, but about one magnetic run in fifty ended in another state."}, "notes": ["The moments are spins alone, and a site's is that within a sphere whose radius is about 0.4 of its atom's shortest bond.", "A label such as Ni1 counts that element's sites, in the structure's order.", "Moments that are too large can reverse the polarisation's sign, as they do in iron.", "In our tests r²SCAN made most magnetic metals' net moments too large, a few by over half. A weak moment can be several times too large, and even a large one may not be real."], "caution": "Some of these results are doubtful; see the notes after them.", "structure": {"cell": {"a": 5.035, "c": 24.662}, "sites": [["Ca", "3a", 0, 0, 0], ["Ca", "3a", 0, 0, 0.1237], ["Ca", "3a", 0, 0, 0.4955], ["Y", "3a", 0, 0, 0.6219], ["Ni", "3a", 0, 0, 0.3102], ["Ni", "3a", 0, 0, 0.8102], ["Ni", "9b", 0.1652, 0.8348, 0.8947], ["Ni", "9b", 0.1681, 0.8319, 0.3924]], "relaxed_in": "r²SCAN", "starting_structure": "a calculated one from the Alexandria database"}, "values": {"magnetic_order": "ferromagnetic", "kind_of_order_is_decided_in_this_method": false, "net_moment_μB_per_formula_unit": 1.38, "magnetisation_T": 0.089, "site_moments_μB": {"Y": -0.03, "Ni1": 0.22, "Ni2": 0.21, "Ni3": 0.2, "Ni4": 0.22}, "spin_polarisation_at_fermi_level_percent": -32, "list_of_orders": [{"order": "parallel spins", "energy_meV_per_magnetic_atom": 0}, {"order": "no moments", "energy_meV_per_magnetic_atom": 3.2}]}, "ground_state": {"method": "r²SCAN", "program": "dft", "energy_above_hull_meV_per_atom": 22}, "notes_on_the_results": {"notes": ["By their coarse meshes of k-points, the list's energies can be several meV off.", "The polarisation is averaged over about 0.1 eV, and is negative since it favours the minority spin.", "The magnetic order is undecided, since the lowest states are too close to rank with confidence. One of them has no moments, and the values are for another. DFT often gives a metal weak moments that the real one lacks, so this one's may not be real.", "This is the lowest state found from nine collinear starts. The list's distances and energies, per Ni, are from rougher runs with fewer k-points, on the structure relaxed from parallel spins. With the full k-points, and relaxed only where that promised a gain, the best other state lies 2.5 meV per Ni higher."]}}